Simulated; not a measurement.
{"formula": "Hf3SiC", "space_group": "Cmcm", "property": "relaxed structure and formation energy", "method": {"name": "r²SCAN", "program": "dft", "known_error": "On alloys and other crystals with few anions or none in our tests, it missed measured formation enthalpies by 0.05 eV per atom and volumes by 1.5% on average. Its competing phases and elements may have used one too. Put on one zero, their energies agreed within 0.13 meV per atom in nine of ten, but about one magnetic run in fifty ended in another state."}, "notes": ["A learned potential took the relaxation's first steps, and DFT finished it. No distortion of lower symmetry was looked for, except any that an order of spins or orbitals brings, so the crystal may be unstable against one.", "The values with spin–orbit coupling rest on a further run, with no atom moved. All the others leave it out.", "The hull is built from a list of measured and predicted phases of these elements, in the same method. Most of those were relaxed by a learned potential and then loosely by DFT, which in a few left the potential's cell as it was.", "In our tests the cohesive energies of 22 transition metals missed by 0.4 eV per atom on average, and a compound carries its elements' errors in proportion.", "The states at the Fermi level are averaged over about 0.1 eV.", "A label such as Hf1 counts that element's sites, in the structure's order.", "Our list of phases has no other structure of this formula, so none was compared."], "structure": {"cell": {"a": 3.426, "b": 11.041, "c": 8.672}, "sites": [["Hf", "4c", 0, 0.0568, 0.25], ["Hf", "8f", 0, 0.3684, 0.0514], ["Si", "4c", 0, 0.7485, 0.25], ["C", "4a", 0, 0, 0]], "relaxed_in": "r²SCAN", "before_relaxation": {"source": "a calculated one from the Alexandria database", "space_group": "Cmcm", "cell": {"a": 3.419, "b": 11.124, "c": 8.721}, "sites": [["Hf", "4c", 0, 0.0554, 0.25], ["Hf", "8f", 0, 0.3689, 0.051], ["Si", "4c", 0, 0.7481, 0.25], ["C", "4a", 0, 0, 0]]}}, "values": {"formation_energy_eV_per_atom": -0.87, "energy_above_hull_meV_per_atom": 40, "cohesive_energy_eV_per_atom": 7.14, "band_gap_eV": 0.0, "states_at_fermi_level_per_eV_per_atom": 0.47, "unenhanced_sommerfeld_coefficient_mJ_per_K2_per_mol_of_atoms": 1.12, "density_g_per_cm3": 11.65, "volume_Å3_per_atom": 16.4, "magnetic_order": "none", "formation_energy_with_spin_orbit_eV_per_atom": -0.873, "band_gap_with_spin_orbit_eV": 0.0, "states_at_fermi_level_with_spin_orbit_per_eV_per_atom": 0.48, "dimensions_of_bonding": 3, "is_polar": false, "nearest_neighbours_Å": {"Hf–C": 2.26, "Hf–Si": 2.72}, "neighbours": {"Hf1": "2 C at 2.26 Å (148° apart), 3 Si (2 at 2.72 and 1 at 3.40 Å) and 10 Hf (4 at 3.20, 4 at 3.23 and 2 at 3.43 Å)", "Hf2": "2 C at 2.29 Å (97° apart), 3 Si (2 at 2.77 and 1 at 2.92 Å) and 10 Hf at 3.04 to 3.44 Å", "Si": "9 Hf (8 at 2.72 to 2.92 and 1 at 3.40 Å)", "C": "6 Hf (2 at 2.26 and 4 at 2.29 Å) [CHf₆ octahedron, angles 83 to 97°]"}, "shortest_distances_of_other_pairs_Å": {"Si–Si": 3.43}, "lowest_mixture_of_other_formulas": [{"formula": "Hf6C5", "space_group": "C2/m", "share_of_atoms": 0.44, "formation_energy_eV_per_atom": -1.04, "structure_is_from": "Alexandria"}, {"formula": "Hf2Si", "space_group": "I4/mcm", "share_of_atoms": 0.36, "formation_energy_eV_per_atom": -0.789, "structure_is_from": "the Materials Project"}, {"formula": "Hf3Si2", "space_group": "P4/mbm", "share_of_atoms": 0.2, "formation_energy_eV_per_atom": -0.843, "structure_is_from": "the Materials Project"}], "energy_above_that_mixture_meV_per_atom": 40}, "notes_on_the_results": {"notes": ["The formation energy is relative to hcp Hf, diamond Si and graphite.", "The relaxed crystal is itself among the listed phases, one from Alexandria.", "No lower state came from starting with parallel or opposed spins."]}, "run_times": {"relaxation_and_ground_state": ["The learned potential PET-MAD, first guess at the structure, which DFT may not use (10 atoms): 11 s on 4 vCPUs (Intel Xeon).", "r²SCAN single point, 8 runs (10 atoms): from 6 s (192 k-points, light settings) to 39 s (192 k-points, spin-polarised, light settings) on 4 vCPUs (AMD EPYC), summing to 2.8 min.", "r²SCAN single point, 3 runs (spin-polarised, light settings): from 8 s (10 atoms, 192 k-points) to 23 s (20 atoms, 96 k-points) on 16 vCPUs (AMD EPYC), summing to 54 s.", "r²SCAN relaxation, 2 runs (10 atoms): 12 s (288 k-points, 5 steps) and 16 s (576 k-points, 4 steps) on 16 vCPUs (AMD EPYC).", "r²SCAN single point with band energies (10 atoms, 288 k-points, bands at 238 k-points): 17 s on 16 vCPUs (AMD EPYC).", "r²SCAN single point with density of states (10 atoms, 108 k-points, 864-point k-mesh for the density of states): 8 s on 16 vCPUs (AMD EPYC).", "r²SCAN+SOC single point with density of states (10 atoms, 108 k-points, 864-point k-mesh for the density of states): 32 s on 16 vCPUs (AMD EPYC).", "Together these used 49 vCPU-minutes."]}}